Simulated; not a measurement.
{"formula": "MgMnTi2O6", "space_group": "R3", "property": "lattice thermal conductivity", "of": {"temperature_K": 300}, "method": {"name": "the phonons' Boltzmann equation with three-phonon, four-phonon and isotope scattering but none by spins, and wave-like tunnelling between branches, on forces from r²SCAN+U", "program": "The DFT code, phono3py 4.13 and FourPhonon 1.3, with our own scripts for the force constants", "known_error": "In our test of r²SCAN near 300 K on 44 crystals that are bonded in three dimensions, it lay typically 13% above single crystals' measured values and 50% above polycrystals', and one in ten was off by a factor of 2. None of those was a metal or a magnet, or held hydrogen."}, "notes": ["The crystal is taken as perfectly ordered, and any mixing of its elements on one kind of site, as in a solid solution, would usually lower the conductivity, and greatly if their masses differ widely.", "The conductivity is a mean over directions, for the perfect lattice as it is at 0 K, whether or not that survives to this temperature.", "The force constants were fitted to the forces in 70 randomly displaced supercells, with Born charges found by perturbation theory with PBEsol+U, on the crystal as relaxed in that, with a U of 3.9 eV on Mn.", "The strongest bonds set the cubic forces' share, which says little of a loosely held atom.", "The carriers' medians are weighted by the heat that each mode carries, and that of the free path needn't be the product of the other two. These medians follow whichever modes still carry the heat, so more scattering can raise them.", "Branches are counted from the lowest at each wavevector.", "The phonons' mesh has 1,089 wavevectors, and a listed mode's share of the heat is that of all its equivalent wavevectors together. The modes nearest Γ also stand for the longer waves that the mesh misses, so their shares, and those of the lowest frequencies, depend on the mesh.", "Tunnelling between branches is in the conductivity, and is left out of the shares of the heat and of the medians.", "An element's sites are numbered in the order in which the structure lists them.", "The heat capacity and the diffusivity too are the vibrations' alone.", "Wavevectors q are in the reciprocal axes of the conventional cell.", "The remaining notes are on the crystal's structure and ground state.", "In our tests on oxides of divalent Mn or Ni, the gap in r²SCAN with a U was mostly too narrow, by up to 1.8 eV.", "r²SCAN+U can choose the wrong magnetic order, or give one to a crystal that really has none."], "values": {"conductivity_W_per_m_K": 8.3, "conductivity_by_axis_W_per_m_K": {"a": 8.6, "b": 8.6, "c": 7.6}, "isotopically_pure_conductivity_W_per_m_K": 8.3, "conductivity_in_100_nm_grains_W_per_m_K": 5.1, "conductivity_by_axis_within_one_100_nm_grain_W_per_m_K": {"a": 5.4, "b": 5.4, "c": 4.6}, "frequency_below_which_heat_is_carried_in_100_nm_grains_cm-1": {"50%": 103, "90%": 287}, "percent_of_heat_by_the_lowest_three_branches_in_100_nm_grains": 79, "lattice_thermal_diffusivity_mm2_per_s": 2.8, "isochoric_heat_capacity_MJ_per_m3_K": 2.94, "heat_carriers": {"median_free_path_nm": 57, "median_speed_km_per_s": 4.3, "median_lifetime_ps": 10, "percent_of_heat_capacity_that_carries_half_the_heat": 0.44}, "frequency_below_which_heat_is_carried_cm-1": {"50%": 79, "90%": 201}, "percent_of_heat_by_frequency_cm-1": {"0 to 50": 13, "50 to 100": 51, "100 to 150": 22, "150 to 200": 5, "200 to 250": 2, "250 to 300": 2, "300 to 350": 2, "over 350": 4}, "percent_of_heat_by_branch": {"1": 23, "2": 33, "3": 31, "4": 1, "5": 2, "6": 2, "7 to 30": 8}, "modes_that_carry_the_most_heat": [{"branch": 3, "at": "q = (1/11, 0, 0)", "equivalent_wavevectors": 6, "frequency_cm-1": 60, "speed_km_per_s": 8.7, "lifetime_ps": 29, "percent_of_heat": 9.9}, {"branch": 2, "at": "q = (1/11, 0, 1/3)", "equivalent_wavevectors": 6, "frequency_cm-1": 50, "speed_km_per_s": 4.7, "lifetime_ps": 53, "percent_of_heat": 5.2}, {"branch": 3, "at": "q = (0, 0, 1/3)", "equivalent_wavevectors": 2, "frequency_cm-1": 62, "speed_km_per_s": 7.6, "lifetime_ps": 34, "percent_of_heat": 3.9}, {"branch": 1, "at": "q = (0, 1/11, 1/3)", "equivalent_wavevectors": 6, "frequency_cm-1": 48, "speed_km_per_s": 4.7, "lifetime_ps": 37, "percent_of_heat": 3.8}, {"branch": 2, "at": "q = (1/11, 0, 0)", "equivalent_wavevectors": 6, "frequency_cm-1": 32, "speed_km_per_s": 4.6, "lifetime_ps": 34, "percent_of_heat": 3.3}, {"branch": 1, "at": "q = (1/11, 0, 0)", "equivalent_wavevectors": 6, "frequency_cm-1": 28, "speed_km_per_s": 4.2, "lifetime_ps": 36, "percent_of_heat": 2.9}, {"branch": 3, "at": "q = (1/11, 0, 1/3)", "equivalent_wavevectors": 6, "frequency_cm-1": 84, "speed_km_per_s": 7.8, "lifetime_ps": 10, "percent_of_heat": 2.8}, {"branch": 2, "at": "q = (0, 1/11, 1/3)", "equivalent_wavevectors": 6, "frequency_cm-1": 50, "speed_km_per_s": 4.7, "lifetime_ps": 26, "percent_of_heat": 2.6}], "heat_capacity_weighted_anharmonic_linewidth_percent_of_frequency": 2.2, "cubic_forces_at_classical_thermal_displacements_percent_of_harmonic": 14, "four_phonon_percent_of_heat_carrying_phonons_scattering": 5, "tunnelling_percent_of_conductivity": 6}, "structure": {"cell": {"a": 5.108, "c": 14.042}, "sites": [["Mg", "3a", 0, 0, 0], ["Mn", "3a", 0, 0, 0.2847], ["Ti", "3a", 0, 0, 0.4978], ["Ti", "3a", 0, 0, 0.7901], ["O", "9b", 0.0157, 0.6499, 0.067], ["O", "9b", 0.0511, 0.3511, 0.5579]], "relaxed_in": "r²SCAN+U (U = 1.7 eV on Mn and 1.4 eV on Ti)", "starting_structure": "a calculated one from the Materials Project"}, "ground_state": {"method": "r²SCAN+U", "program": "dft", "energy_above_hull_meV_per_atom": 3, "magnetic_order": "antiferromagnetic"}, "notes_on_the_results": {"notes": ["The forces are those of the antiferromagnetic state that was calculated, at 0 K. Its spins then have less symmetry than the crystal, so the fit averages the force constants over their domains, and misses the harmonic forces by 0.7%. Heat that the spins carry is left out, and so is their scattering of phonons. That scattering would lower the lattice's part, above all where the spins are disordered. In our test at 300 K, MnF₂, MnO and MnTe, and NiO and Fe₂O₃ with a U, came out at 0.7 to 1.4 times their measured conductivities, but Cr₂O₃ at 3.4 times.", "The conductivity would be 4% higher without four-phonon scattering, and unchanged in the relaxation-time approximation.", "Our own correction for the longest sound waves, which phono3py's mesh samples poorly, gives 15% of the conductivity.", "The grains' walls are taken to scatter every phonon. The conductivity in grains includes 0.50 W/(m K) of tunnelling, which was calculated again with the walls' scattering added to the modes' widths. The values by axis within one grain include tunnelling.", "Tunnelling isn't calculated again for the mean values without four-phonon scattering and with one isotope of each element, but is held at 0.49 W/(m K).", "By the fitted force constants, the lowest optical mode at Γ is 184 cm⁻¹, moving the atoms mostly along c, with 61% of its kinetic energy on Mn, 19% on Ti (15% on Ti2) and 12% on O; and the lowest mode of the waves that double the cell, at q = (0, 0, 3/2), is 122 cm⁻¹, moving the atoms mostly perpendicular to c, with 51% of its kinetic energy on Ti (29% on Ti1 and 22% on Ti2), 32% on O (19% on O2 and 13% on O1) and 17% on Mn. A mode can be low because its atoms are heavy, so these shares needn't show which atom is held most loosely.", "A separate calculation of its harmonic spectrum, by frozen waves, found no imaginary mode at its own wavevectors."]}, "run_times": {"this_property": ["Drawing of randomly displaced supercells: 2 s on 4 vCPUs (AMD EPYC).", "r²SCAN+U single point, 74 runs (spin-polarised): from 11 s (60 atoms, 6 k-points) to 53 s (100 atoms, 2×2×2 k-mesh) on 16 vCPUs, summing to 32 min.", "PBEsol+U single point, 2 runs (20 atoms, spin-polarised): 23 s (48 k-points) and 3.2 min (192 k-points) on 4 vCPUs.", "PBEsol+U relaxation (20 atoms, 48 k-points, spin-polarised, 6 steps): 37 s on 4 vCPUs (Intel Xeon Platinum 8488C).", "PBEsol+U single point with band energies, 2 runs (20 atoms, 192 k-points, spin-polarised): 86 s (bands at 15 k-points) and 3.2 min (bands at 134 k-points) on 4 vCPUs (Intel Xeon).", "PBEsol+U single point with band energies (20 atoms, 192 k-points, bands at 60 k-points, spin-polarised): 21 s on 16 vCPUs (Intel Xeon 6975P-C).", "PBEsol+U DFPT permittivity and Born charges with their ground state (20 atoms, 72 k-points, further k-points of its own for the field's response, spin-polarised): 65 s on 16 vCPUs (AMD EPYC).", "phono3py and FourPhonon, phonon Boltzmann transport with three-phonon scattering and randomly sampled four-phonon processes, after a fit of force constants to given forces (10 atoms, 1,089 three-phonon q-points): 4.2 min on 16 vCPUs (AMD EPYC).", "Together these used 11 vCPU-hours."]}}